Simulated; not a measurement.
{"formula": "VSbO2", "space_group": "C2/m", "property": "orbital make-up of the electronic states", "method": {"name": "r²SCAN+U (U = 1 eV on V), with Löwdin's projections of the states", "program": "our DFT code", "known_error": "In our tests on eleven compounds of Cr to Ni, VASP's U, which acts on other orbitals than our DFT code's, gave the d states 1 to 9 points more of the valence edge, in one made the lowest empty state another band's, and moved the d states' centre up by up to 0.4 eV and the anion's p down by up to 0.6 in the five where those were compared, while another choice of orbitals often changes a share by 10 to 60% of itself."}, "notes": ["Our DFT code projects the states on free atoms' orbitals, made orthogonal by Löwdin's method, and our own script averages over energy, so counts and shares are approximate.", "A shell's centre is the mean energy of the middle 80% of its filled states, over all its element's atoms, and its marks are the means around their 10% and 90% points. Its count includes its share of the bonds, so a formally empty shell has one too.", "What a shell has below the lowest energy that is counted, as in the 2s bands of N, O and F, is left out, so its count can be short.", "Energies are from the Fermi level, and states are counted down to −12 eV, or −17 for Sb 5s. A shell may have gaps between its marks, so its centre is a mean and needn't be a level. Weight in a distant band can pull a mark far out, and the centre too.", "The U lowers the filled states of the shell that it acts on and raises the empty ones, so these figures depend on its size.", "Densities of states are of both spins, and are converged to about 5%, except beside narrow peaks and in dips. Those at the Fermi level are averaged over about 0.1 eV, so beside a steep edge they take in its tail.", "The rest of the states lies in shells that aren't named, such as most elements' outer s, or in no orbital, as between the atoms. Most metals' empty p shells aren't projected on, so their neighbours' counts and shares take in part of that weight.", "These states are calculated without spin–orbit coupling, which would split Sb 5p.", "The remaining notes are on the crystal's structure and ground state.", "r²SCAN+U can choose the wrong magnetic order, or give one to a crystal that really has none.", "With a U, an order of the d orbitals can distort a crystal far more than it really does."], "caution": "The crystal's structure or ground state is in some doubt; see the notes after the results.", "values": {"filled_shells": {"V 3d": {"electrons_per_atom": 3.2, "centre_eV": -2.74, "lower_mark_eV": -6.4, "upper_mark_eV": -0.8}, "Sb 5s": {"electrons_per_atom": 1.8, "centre_eV": -8.84, "lower_mark_eV": -12.3, "upper_mark_eV": -2.1}, "Sb 5p": {"electrons_per_atom": 2.4, "centre_eV": -4.54, "lower_mark_eV": -8.9, "upper_mark_eV": -0.8}, "O 2p": {"electrons_per_atom": 5.0, "centre_eV": -5.2, "lower_mark_eV": -7.1, "upper_mark_eV": -3.2}}, "states_at_the_fermi_level_per_eV_per_atom": 0.28, "mean_states_per_eV_per_atom_in_ranges_from_the_fermi_level": {"−1.5 to 0 eV": 0.41, "−0.3 to 0 eV": 0.24, "0 to 0.3 eV": 0.27, "0 to 1.5 eV": 0.3}, "shares_at_the_fermi_level_percent": {"V 3d": 52, "Sb 5p": 28, "O 2p": 10, "Sb 5s": 5, "the rest": 4}, "states_at_the_fermi_level_per_eV_per_atom_of_its_element": {"V 3d": 0.6, "Sb 5s": 0.059, "Sb 5p": 0.32, "O 2p": 0.059}}, "structure": {"cell": {"a": 5.568, "b": 3.063, "c": 6.753, "beta": 106.02}, "sites": [["V", "2a", 0, 0, 0], ["Sb", "2d", 0, 0.5, 0.5], ["O", "4i", 0.3868, 0, 0.1541]], "relaxed_in": "r²SCAN+U (U = 1 eV on V)", "starting_structure": "a calculated one from the Alexandria database"}, "ground_state": {"method": "r²SCAN+U", "program": "our DFT code", "energy_above_hull_meV_per_atom": 183, "magnetic_order": "ferromagnetic", "kind_of_order_is_decided_in_this_method": false}, "notes_on_the_results": {"notes": ["Within 1.5 eV of the Fermi level the density of states, per eV and atom and averaged over about 0.1 eV, is highest (1.02) at −1.05 eV. It stays above half of that from −1.28 to −0.88 eV. Within 1.5 eV of the Fermi level it is lowest (0.14) at −0.40 eV.", "The remaining notes are on the crystal's structure and ground state.", "The crystal's relaxation began in space group R-3m with 4 atoms in the primitive cell, and didn't keep that symmetry.", "The magnetic order is undecided, since the lowest states are too close to rank with confidence.", "The electrons with a U may settle in several states, and this is the lowest that a search found in this cell.", "The crystal comes out as a metal with its U, which suits insulators: a U favours moments, and an order of charges or orbitals that would open a gap can be missed."]}, "run_times": {"this_property": ["Our DFT code, r²SCAN+U single point with density of states (4 atoms, 13×13×13 k-mesh, 25×25×25 k-mesh for the density of states, spin-polarised): 57 s on 16 vCPUs (AMD EPYC)."]}}